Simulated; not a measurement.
{"formula": "Mg3ReH7", "space_group": "P6_3/mmc", "property": "effective masses", "method": {"name": "r²SCAN without spin–orbit coupling or phonons, as the bare bands' conductivity masses, averaged over each edge's carriers at 300 K", "program": "The DFT code and BoltzTraP2 26.3.1", "known_error": "We have no test on bands as narrow as its holes', whose masses depend strongly on the functional, and whose real carriers often hop as small polarons, while in our tests the electrons' masses of 12 semiconductors were 8% off HSE06's."}, "notes": ["A carrier's mass is the harmonic mean over directions.", "The distance to the next band is the least at one k-point, among the states within 0.1 eV of the edge.", "Spin–orbit coupling on its heavy atoms can change the masses markedly.", "Coordinates of k are in the reciprocal axes of the conventional cell.", "The remaining notes are on the crystal's structure and ground state.", "The gap in r²SCAN is typically 20 to 30% too narrow, by our tests."], "values": {"electron_mass_mₑ": 1.1, "electron_masses_by_direction_mₑ": {"in the ab plane": 1.0, "along c": 1.2}, "electron_density_of_states_mass_mₑ": 3.2, "effective_density_of_conduction_states_at_300_K_per_cm3": 1.4e+20, "conduction_bottom_at": "near k = (0.41, 0, 0)", "distance_to_the_next_conduction_band_eV": 0.17, "hole_mass_mₑ": 3.4, "hole_masses_by_direction_mₑ": {"in the ab plane": 3.0, "along c": 4.4}, "hole_density_of_states_mass_mₑ": 7.9, "effective_density_of_valence_states_at_300_K_per_cm3": 5.6e+20, "valence_top_at": "M", "distance_to_the_next_valence_band_eV": 0.0}, "structure": {"cell": {"a": 4.822, "c": 10.553}, "sites": [["Mg", "2b", 0, 0, 0.25], ["Mg", "4f", "1/3", "2/3", 0.0686], ["Re", "2a", 0, 0, 0], ["H", "2c", "1/3", "2/3", 0.25], ["H", "12k", 0.1685, 0.337, 0.5981]], "relaxed_in": "r²SCAN", "starting_structure": "a calculated one from the Materials Project"}, "ground_state": {"method": "r²SCAN", "program": "dft", "energy_above_hull_meV_per_atom": 0, "magnetic_order": "none"}, "run_times": {"this_property": ["r²SCAN single point with band energies (22 atoms, 75 k-points, bands at 36 k-points): 9 s on 4 vCPUs (AMD EPYC).", "r²SCAN single point with band energies, 4 runs (22 atoms, 75 k-points): from 7 s (bands at 158 k-points) to 15 s (bands at 320 k-points) on 16 vCPUs (AMD EPYC), summing to 44 s.", "BoltzTraP2, band interpolation and Boltzmann transport (22 atoms, 7 bands, 414 irreducible k-points): 5 s on 4 vCPUs (AMD EPYC).", "Together these used 13 vCPU-minutes."]}}